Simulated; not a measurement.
{"formula": "Mg2FeTaO6", "space_group": "P2_1/m", "property": "relaxed structure and formation energy", "method": {"name": "r²SCAN+U (U = 2.5 eV on Fe)", "program": "dft", "known_error": "On oxides and halides with a U in our tests, it missed measured formation enthalpies by 0.03 eV per atom and volumes by 1% on average. Its competing phases and elements may have used any of our builds. Put on one zero, their energies agreed within 0.13 meV per atom in nine of ten, but about one magnetic run in fifty ended in another state."}, "notes": ["A learned potential took the relaxation's first steps, and DFT finished it. No distortion of lower symmetry was looked for, except any that an order of spins or orbitals brings, so the crystal may be unstable against one.", "The values with spin–orbit coupling rest on a further run, with no atom moved and the spins started along c. All the others leave it out.", "The hull is built from a list of measured and predicted phases of these elements, in the same method. Most of those were relaxed by a learned potential and then loosely by DFT, which in a few left the potential's cell as it was.", "The energies of the metals with a U, and of O₂, F₂ and Cl₂, each have a shift that is fitted to measured formation enthalpies.", "A label such as Mg1 counts that element's sites, in the structure's order.", "The formation energy is relative to hcp Mg, Fe's fitted energy, bcc Ta and O₂'s fitted energy.", "Our list of phases has no other structure of this formula, so none was compared.", "The relaxed crystal is itself among the listed phases, one from the Materials Project.", "Its gap is called direct or indirect in the zone of the magnetic cell, which is twice as large as the crystal's primitive cell and folds its bands.", "In our tests on oxides, the gap in r²SCAN with a U missed measured ones by 0.5 eV on average, and was about as often too wide as too narrow.", "r²SCAN+U can choose the wrong magnetic order, or give one to a crystal that really has none."], "values": {"formation_energy_eV_per_atom": -2.717, "energy_above_hull_meV_per_atom": 101, "band_gap_eV": 2.67, "gap_is_direct": false, "least_direct_gap_eV": 2.72, "density_g_per_cm3": 6.11, "volume_Å3_per_atom": 10.37, "magnetic_order": "antiferromagnetic", "kind_of_order_is_decided_in_this_method": true, "net_moment_μB_per_formula_unit": 0.0, "formation_energy_with_spin_orbit_eV_per_atom": -2.716, "band_gap_with_spin_orbit_eV": 2.66, "dimensions_of_bonding": 3, "is_polar": false, "nearest_neighbours_Å": {"Ta–O": 1.96, "Mg–O": 2.01, "Fe–O": 2.02}, "neighbours": {"Mg1": "8 O (4 at 2.07 to 2.08 and 4 at 2.52 to 2.66 Å)", "Mg2": "8 O (4 at 2.01 to 2.23 and 4 at 2.62 to 2.66 Å)", "Fe": "6 O (2 at 2.02, 2 at 2.03 and 2 at 2.04 Å) [FeO₆ octahedron, angles 86 to 94°]", "Ta": "6 O (4 at 1.96 and 2 at 2.03 Å) [TaO₆ octahedron]", "O1": "2 Ta at 2.03 Å and 2 Mg at 2.07 and 2.23 Å", "O2": "2 Mg at 2.01 and 2.07 Å and 2 Fe at 2.02 Å", "O3 and O4": "1 Ta at 1.96 Å, 1 Fe at 2.03 to 2.04 Å and 3 Mg (1 at 2.04 to 2.08 and 2 at 2.52 to 2.66 Å)"}, "shortest_distances_of_other_pairs_Å": {"Mg–Fe": 2.99, "Mg–Ta": 3.1, "Mg–Mg": 3.59, "Fe–Ta": 3.7, "Fe–Fe": 3.76, "Ta–Ta": 3.76}, "lowest_mixture_of_other_formulas": [{"formula": "Mg4Ta2O9", "space_group": "P-3c1", "share_of_atoms": 0.5, "formation_energy_eV_per_atom": -3.187, "structure_is_from": "the Materials Project"}, {"formula": "MgFe2O4", "space_group": "P4_122", "share_of_atoms": 0.35, "formation_energy_eV_per_atom": -2.111, "structure_is_from": "the Materials Project"}, {"formula": "MgTa2O6", "space_group": "Pbcn", "share_of_atoms": 0.15, "formation_energy_eV_per_atom": -3.239, "structure_is_by_analogy": true}], "energy_above_that_mixture_meV_per_atom": 101}, "structure": {"cell": {"a": 5.144, "b": 7.525, "c": 5.356, "beta": 90.27}, "sites": [["Mg", "2e", 0.0113, 0.25, 0.4338], ["Mg", "2e", 0.5022, 0.25, 0.9603], ["Fe", "2a", 0, 0, 0], ["Ta", "2d", 0.5, 0, 0.5], ["O", "2e", 0.6319, 0.25, 0.5634], ["O", "2e", 0.8759, 0.25, 0.0689], ["O", "4f", 0.1824, 0.0676, 0.6764], ["O", "4f", 0.3294, 0.0675, 0.1865]], "relaxed_in": "r²SCAN+U (U = 2.5 eV on Fe)", "before_relaxation": {"source": "a calculated one from the Alexandria database", "space_group": "P2_1/m", "cell": {"a": 5.205, "b": 7.606, "c": 5.402, "beta": 90.41}, "sites": [["Mg", "2e", 0.0097, 0.25, 0.4359], ["Mg", "2e", 0.5028, 0.25, 0.9622], ["Fe", "2a", 0, 0, 0], ["Ta", "2d", 0.5, 0, 0.5], ["O", "2e", 0.6301, 0.25, 0.5627], ["O", "2e", 0.8751, 0.25, 0.0708], ["O", "4f", 0.183, 0.0672, 0.6766], ["O", "4f", 0.3288, 0.0669, 0.1863]]}}, "notes_on_the_results": {"notes": ["Through its 8 O, Mg1 shares faces with 2 Fe, edges with 4 Mg and 4 Ta, and corners with 6 Mg and 2 Fe. Through its 8 O, Mg2 shares faces with 2 Ta, edges with 4 Mg and 4 Fe, and corners with 6 Mg and 2 Ta. Through its 6 O, Fe shares faces with 2 Mg, edges with 4 Mg, and corners with 2 Mg, 2 Fe (Fe–O–Fe 137°) and 4 Ta. Through its 6 O, Ta shares faces with 2 Mg, edges with 4 Mg, and corners with 2 Mg, 4 Fe and 2 Ta (Ta–O–Ta 136°).", "The MgTa₂O₆ in the mixture lies 6 meV per atom below a measured form, which is in space group P4_2/mnm (COD 2002433).", "Occupations of the d shells' natural orbitals, out of 1 for each spin, with U = 2.5 eV on Fe: Fe, majority 1.00 × 3, 0.99 × 2 and minority 0.28, 0.23, 0.10, 0.09, 0.07."]}, "run_times": {"relaxation_and_ground_state": ["The learned potential PET-OMat, first guess at the structure, which DFT may not use (20 atoms): 10 s on 4 vCPUs (AMD EPYC).", "r²SCAN+U single point, 6 runs (20 atoms): from 9 s (36 k-points, light settings) to 20 s (48 k-points, spin-polarised) on 4 vCPUs (AMD EPYC), summing to 87 s.", "r²SCAN+U single point, 15 runs (spin-polarised): from 6 s (20 atoms, 36 k-points, light settings) to 41 s (20 atoms, 200 k-points) on 16 vCPUs, summing to 4.0 min.", "r²SCAN+U relaxation, 2 runs (spin-polarised, 5 steps): 14 s (20 atoms, 54 k-points) and 26 s (40 atoms, 30 k-points) on 16 vCPUs (AMD EPYC).", "r²SCAN+U single point with band energies, 4 runs (40 atoms, spin-polarised): from 12 s (16 k-points, bands at 13 k-points) to 60 s (96 k-points, bands at 63 k-points) on 16 vCPUs, summing to 2.6 min.", "r²SCAN+U+SOC single point with band energies (40 atoms, 16 k-points, bands at 13 k-points): 45 s on 16 vCPUs (Intel Xeon).", "Together these used 2.3 vCPU-hours."]}}